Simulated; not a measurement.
{"formula": "Co13Ni16", "space_group": "I-43m", "property": "magnetic ground state among collinear orders", "method": {"name": "r²SCAN", "program": "dft", "known_error": "On metals of V to Ni other than oxides and halides in our tests, it told rightly whether a magnet has a net moment or is an antiferromagnet in 82 of 96, made strong magnets' net moments 14% too large on average, and gave moments to 13 of 22 that have no magnetic order. Its competing phases and elements may have used any of our builds. Put on one zero, their energies agreed within 0.13 meV per atom in nine of ten, but about one magnetic run in fifty ended in another state."}, "notes": ["The moments are spins alone, and a site's is that within a sphere whose radius is about 0.4 of its atom's shortest bond.", "A label such as Co1 counts that element's sites, in the structure's order.", "Moments that are too large can reverse the polarisation's sign, as they do in iron.", "r²SCAN puts the magnetic metals Cr, Fe and Co too low in energy beside many of their compounds, so one that has been made can seem unstable, most of all where that element is among its competing phases.", "In our tests r²SCAN made most magnetic metals' net moments too large, a few by over half. A weak moment can be several times too large, and even a large one may not be real."], "caution": "Some of these results are doubtful; see the notes after them.", "values": {"magnetic_order": "ferromagnetic", "kind_of_order_is_decided_in_this_method": true, "net_moment_μB_per_formula_unit": 35.32, "magnetisation_T": 1.31, "site_moments_μB": {"Co1": 2.03, "Co2": 2.0, "Ni1": 0.66, "Ni2": 0.77}, "spin_polarisation_at_fermi_level_percent": -69, "list_of_orders": [{"order": "parallel spins", "energy_meV_per_magnetic_atom": 0}, {"order": "spins opposed in none of the Co2–Co2 pairs at 2.22 Å, none at 2.29 Å, none of the Co2–Ni2 pairs at 2.41 Å and all of the Co1–Co2 pairs at 2.65 Å", "energy_meV_per_magnetic_atom": 37}, {"order": "spins opposed in none of the Co2–Co2 pairs at 2.22 Å, none at 2.29 Å, all of the Co2–Ni2 pairs at 2.41 Å and none of the Co1–Co2 pairs at 2.65 Å (0.2 μB on Ni)", "energy_meV_per_magnetic_atom": 84}, {"order": "spins opposed in all of the Co2–Co2 pairs at 2.22 Å, 2/3 at 2.29 Å, 1/3 of the Co2–Ni2 pairs at 2.41 Å and half of the Co1–Co2 pairs at 2.65 Å (0.4 to 0.8 μB on Ni)", "energy_meV_per_magnetic_atom": 213}]}, "structure": {"cell": {"a": 8.556}, "sites": [["Co", "2a", 0, 0, 0], ["Co", "24g", 0.0917, 0.0917, 0.2808], ["Ni", "8c", 0.3241, 0.3241, 0.3241], ["Ni", "24g", 0.1421, 0.1421, 0.5402]], "relaxed_in": "r²SCAN", "starting_structure": "a calculated one from the Open Quantum Materials Database"}, "ground_state": {"method": "r²SCAN", "program": "dft", "energy_above_hull_meV_per_atom": 83}, "notes_on_the_results": {"notes": ["By their coarse meshes of k-points, the list's energies can be several meV off.", "The polarisation is averaged over about 0.1 eV, and is negative since it favours the minority spin.", "This is the lowest state found from 13 collinear starts. The list's distances and energies, per Co or Ni atom, are from rougher runs with fewer k-points, on the structure relaxed from parallel spins. With the two compared states relaxed and with the full k-points, the best other state lies 36 meV per Co or Ni atom higher. The list leaves out further states, from +121 up."]}}